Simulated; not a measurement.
{"formula": "Hf2CoIr", "space_group": "P4/mmm", "property": "plasma frequency and Fermi velocity", "method": {"name": "r²SCAN", "program": "The DFT code and BoltzTraP2 26.3.1", "known_error": "In our tests on 28 metals, its plasma frequencies missed the measured ones by 13% in the median and were mostly too high, most of all in the magnets Fe and FeSn, at 1.7 and 2.6 times the measured."}, "notes": ["BoltzTraP2 interpolated the bands from 960 irreducible k-points. The sums over the Fermi surface are at 300 K, without spin–orbit coupling. The plasma frequency is Drude's, unscreened. All electrons are taken to have one mean free path λ, which isn't calculated. Correlations that make electrons heavier are left out.", "These are the figures of the magnetic order that is given, and can change much with that order.", "The remaining notes are on the crystal's structure and ground state.", "r²SCAN puts the magnetic metals Cr, Fe and Co too low in energy beside many of their compounds, so one that has been made can seem unstable, most of all where that element is among its competing phases.", "r²SCAN can give a metal moments that are too large, or that the real one lacks, and can choose the wrong order."], "caution": "The crystal's structure or ground state is in some doubt; see the notes after the results.", "values": {"plasma_frequency_eV": 4.15, "rms_fermi_velocity_1e5_m_per_s": 4.78, "resistivity_times_mean_free_path_1e-16_ohm_m2": 14.9, "lowest_plasma_frequency_eV": 1.9, "highest_plasma_frequency_eV": 4.9, "resistivity_times_mean_free_path_along_best_axis_1e-16_ohm_m2": 10.9, "resistivity_times_mean_free_path_along_worst_axis_1e-16_ohm_m2": 53.4, "spin_polarisation_of_current_percent": 25}, "structure": {"cell": {"a": 3.197, "c": 6.536}, "sites": [["Hf", "2g", 0, 0, 0.2417], ["Co", "1c", 0.5, 0.5, 0], ["Ir", "1d", 0.5, 0.5, 0.5]], "relaxed_in": "r²SCAN", "starting_structure": "a calculated one from the Alexandria database"}, "ground_state": {"method": "r²SCAN", "program": "dft", "energy_above_hull_meV_per_atom": 29, "magnetic_order": "ferrimagnetic"}, "notes_on_the_results": {"notes": ["The plasma frequency is 4.90 eV in the ab plane and 1.90 along c, with a root mean square of 4.15.", "The resistivity times λ is 10.9 × 10⁻¹⁶ Ω m² in the ab plane and 53.4 along c, with a harmonic mean of 14.9.", "The mean plasma frequency is 3.29 eV for the majority spin and 2.54 eV for the minority spin, which add in squares. In these sums the two spins have 0.23 and 0.26 states per eV and atom, with root-mean-square velocities of 5.52 and 4.00 × 10⁵ m/s. With one relaxation time, the current's spin polarisation is 25%, in favour of the majority spin.", "The remaining notes are on the crystal's structure and ground state.", "The crystal lies 29 meV per atom above another structure of this formula, one from the Materials Project in space group Fm-3m.", "Against the structure on which the magnetic orders were first compared, the lowest one's relaxation strains the crystal by up to 1.9%."]}, "run_times": {"this_property": ["r²SCAN single point with band energies, 8 runs (8 atoms, 676 k-points, spin-polarised): from 15 s (bands at 72 k-points) to 57 s (bands at 320 k-points) on 16 vCPUs (AMD EPYC), summing to 4.3 min.", "BoltzTraP2, band interpolation and Boltzmann transport, 4 runs (8 atoms): from 10 s (15 bands, 72 irreducible k-points) to 22 s (15 bands, 960 irreducible k-points) on 4 vCPUs, summing to 53 s.", "Together these used 72 vCPU-minutes."]}}